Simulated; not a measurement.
{"film": "amorphous Ga–Zn oxide (Ga:Zn = 2:1)", "defect": "an oxygen vacancy", "series": "Oxygen vacancies in amorphous Ga–Zn oxide (Ga:Zn = 2:1), from site to site", "method": "Plane-wave PAW DFT in our DFT code, at the one k-point (¼, ¼, ¼) and at the film's own fixed lattice. r²SCAN found the structures, with the middle of a smooth cutoff at 330 eV in the searches and then at 540 eV. HSE06, DD-PBE0 and HISS are single points at those structures, at 510 eV. DD-PBE0 has 1/ε∞ = 0.313 of exact exchange, by the film's calculated ε∞, and HISS is a double range-separated hybrid. An even number of electrons was relaxed without spin, and then tested for a lower magnetic state in r²SCAN, but in the hybrids only at saddles with a narrow gap. \"HSE06, relaxed\" is no single point, but has each structure converged again in HSE06. At each charge DFT relaxed starting structures about the site, and for a full shell that stayed there a learned potential proposed more. The lowest form at the site was taken, which needn't be the lowest in the cell. Where hops were searched, it then settled, step by step, into any lower minimum that it reaches with its electrons kept, either over less than 0.2 eV or, if that minimum is no hop away, by a way no higher than its lowest hop. Values are for the settled form unless they say otherwise. A vacancy lies at that O site of the perfect film which is left over when all O are matched to those by the least movement, so it can move while trapped electrons stay on some of the same metals. An ionised one often settles at another site, and its main level then includes that move. Annealing, which wasn't done, would let an ionised one find lower sites and the glass close up further about it, and so raise its levels. A formation energy has the Fermi level at the conduction edge, counts O from ½O₂ and H from ½H₂ at rest, and has Kumagai and Oba's correction for a charge's images. A level (q/q′) is the Fermi level at which those charges tie. Levels are counted from the same method's conduction edge in the perfect cell, with its atoms at rest, so a negative one is in the gap and a positive one in the band. That edge is at Γ, from a 2×2×2 mesh. Electrons that spread over more than a quarter of the atoms are the band's, and give no value. Atoms' shares and charges, lengths and harmonic wavenumbers are r²SCAN's. A free energy adds the ideal gas and three modes for each atom that comes or goes, and no other change in the film's vibrations or edges. To see whether the glass itself had relaxed, each full shell's form was undone, with any missing O put back in the best of up to 25 holes. A form one hop away wasn't, and may include such a gain. It's the end of one of the lowest few hops, and others may end lower. In, Ga and Zn count as bonded to O within 2.65, 2.35 and 2.5 Å, and to H within 2.45, 2.2 and 2.25. A bond to O is broken or made if it passes that by 0.15 Å on both sides. Coordinates are in Å from the O, the vacant site, the H or the middle of two H.", "film's_making": "The film is modelled by 8 cubic, periodic and stoichiometric cells of 168 atoms, with no surface and no hydrogen of their own. A learned potential cooled each from a melt, at 10 K/ps from 1,900 to 700 K, at no pressure. r²SCAN relaxed the cells to zero pressure, though a cube keeps a shear stress of about 1 GPa, and aged them: it put a vacancy (neutral, and +2) or a proton at each O, or a hydride beside each metal atom, relaxed, undid that and relaxed again, and kept any form that was over 0.04 eV lower with no O–O or metal–metal bond. A wider search can still find lower ones. A sputtered or ALD film isn't made so, and its structure may differ.", "known_errors": "At 34 sites r²SCAN's search was repeated with twice the effort and another seed. Of their 60 forms, 49 kept their energy within 0.05 eV. Seven came out lower, by up to 0.4 eV (about 30% of r²SCAN's gap), and four higher, by up to 0.75. Forms in five compositions were relaxed again in cells eight times as large, in r²SCAN at the lower cutoff and with no new search. Some bare vacancies then gave their electrons to the band, and fell by 0.4 to 1.5 eV (30% of r²SCAN's gap or more), so the small cell can hold forms that a film wouldn't. They were all three neutral ones whose filled level lay within 0.3 eV of the conduction edge, three of 13 from there to 0.7, and seven of nine at +1 within 0.6, but none of 13 deeper forms. With electrons kept at the defect, 39 levels moved by 0.05 eV (root mean square; 4% of that gap), and 81 formation energies by 0.06, but 20 others, in which more than five atoms move over 0.5 Å, by 0.18 (15%). At the same structures, 16 r²SCAN levels differed in VASP by 0.04 eV, and 40 formation energies by 0.07 (root mean squares; 3 and 5% of the gap). From each method's conduction edge, 29 levels lay on average 0.57 eV higher in r²SCAN than in the RPA with G₀W₀'s edge, and 0.40 higher in HSE06 (19 and 14% of G₀W₀'s gap). DD-PBE0's and HISS's differed from the RPA's by 2 and 5% of it (root mean squares), though their gaps are 17% wider. Where the ionised vacancy barely stays at its site, how far it settles depends on the search. ", "lab_check": "We found no measured thermodynamic level or formation energy of this defect in an amorphous film, so those and their trends with composition are unchecked. In crystalline ZnO, each method makes the vacancy deep, with no stable +1 charge, as is observed. Its filled level's depth there was 32% (1.0 eV) less than its absorption peak's energy in HSE06, which misses our bar of 0.8 eV, and 9 to 11% less in DD-PBE0 and HISS. With no bar set, 53 neutral vacancies' filled levels in amorphous InGaZnO₄ were compared with the mean optical depths of states in two sorts of transistor, which were put down to vacancies only by comparison with DFT. On average HSE06's were 17 and 31% too shallow, DD-PBE0's 36 and 13% too deep, and HISS's within 15%. HSE06's gap of amorphous InGaZnO₄ is 21% under measured ones, and DD-PBE0's and HISS's are 8 to 9% over.", "cell": {"atoms": "Ga48 Zn24 O96", "side_Å": 12.77, "film's_density_g/cm³": 5.08}, "site": "cell 2, site 87 (GaZn2), an O that was chosen at random, apart from its cell's others", "that_O_in_the_perfect_film": {"its_metals_(and_how_many_O_each_has)": "Ga at 1.90 Å (5 O), Zn at 1.90 Å (4 O), Zn at 1.95 Å (4 O)", "Bader_charge_e": -1.3, "electron's_potential_energy_over_the_mean_at_O_eV": 0.6, "atoms_within_3.5_Å_xyz": "O 0.00 0.00 0.00; Ga -0.78 1.54 0.78; Zn -0.92 -1.13 1.22; Zn 0.24 -0.06 -1.93; O -2.18 0.56 1.70; O -2.28 1.72 -0.49; O 0.68 -1.02 2.65; Ga 2.15 -0.25 1.96; O 2.73 0.89 0.56; O 0.15 2.95 0.00; O 1.95 1.24 -2.10; O 1.19 -1.65 -2.44; Zn 1.92 2.52 -0.46; O -0.12 1.89 2.60; O -1.23 0.47 -3.06; Ga 3.28 0.33 -1.13"}, "cell's_gap_eV": {"r²SCAN": 1.55, "HSE06": 2.74, "DD-PBE0": 4.08, "HISS": 3.7, "HSE06, relaxed": 2.79}, "calculated_static_permittivity_in_the_correction": 10.4, "charges": [{"charge": "+2", "starting_structures": "27, of which 3 went to another place or bonding", "film's_change": {"furthest_move": "O by 1.34 Å", "move_over_0.5_Å": "4 O and 2 Zn", "bonds_broken": "1 Ga–O and 3 Zn–O", "bonds_made": "1 Ga–O and 2 Zn–O"}, "atoms_within_3.5_Å_xyz": "Ga -0.99 1.42 0.77; O -1.70 -0.29 0.80; O 2.06 0.43 0.30; O 0.09 2.71 0.02; Zn 0.37 0.08 -2.83; Ga 2.12 -0.41 1.93; O 0.59 -1.10 2.68; Zn 1.89 2.34 -0.42; O -2.49 1.84 -0.31; Zn -1.63 -1.36 2.31; O -0.79 1.73 2.56; O 1.91 1.28 -2.21; O 1.22 -1.61 -2.54; Ga 3.02 0.08 -1.23; O -1.43 0.54 -2.90", "formation_energy_eV": {"r²SCAN": 3.75, "HSE06": 4.08, "DD-PBE0": 5.23, "HISS": 5.04, "HSE06, relaxed": 4.12}, "of_which_the_images'_correction_in_r²SCAN_eV": 0.49, "a_lower_form_one_hop_away": {"hop": "the vacancy moves", "barrier_in_r²SCAN_eV": 0.25, "formation_energy_eV": {"r²SCAN": 3.07, "HSE06": 3.4, "DD-PBE0": 4.58, "HISS": 4.35, "HSE06, relaxed": 3.45}}}, {"charge": "+1", "starting_structures": "4, of which 3 gave electrons to the conduction band", "trapped_electrons": {"of_the_highest_filled_level": "Zn with 2 O has 26% (and gains 0.41 e), Ga with 4 O has 15% (and gains 0.30 e)", "closest_of_those_metals": "Zn–Ga at 2.58 Å, against 2.71 in the perfect film"}, "film's_change": {"furthest_move": "O by 1.98 Å", "move_over_0.5_Å": "3 O and 3 Zn", "bonds_broken": "3 Zn–O", "bonds_made": "3 Zn–O"}, "trapped_electrons'_Kohn–Sham_level_eV": {"r²SCAN": -1.21, "HSE06": -1.96, "DD-PBE0": -3.17, "HISS": -2.64, "HSE06, relaxed": -1.93}, "formation_energy_eV": {"r²SCAN": 4.57, "HSE06": 4.75, "DD-PBE0": 5.45, "HISS": 5.6, "HSE06, relaxed": 4.76}, "of_which_the_images'_correction_in_r²SCAN_eV": 0.16}, {"charge": "0", "starting_structures": "38, of which 9 gave electrons to the conduction band", "trapped_electrons": {"of_the_highest_filled_level": "Zn with 2 O has 24% (and gains 0.68 e), Ga with 4 O has 16% (and gains 0.49 e)", "closest_of_those_metals": "Zn–Ga at 2.35 Å, against 2.71 in the perfect film"}, "film's_change": {"furthest_move": "O by 1.83 Å", "move_over_0.5_Å": "2 O and 4 Zn", "bonds_broken": "3 Zn–O", "bonds_made": "3 Zn–O"}, "atoms_within_3.5_Å_xyz": "Zn -0.45 -0.93 0.77; Ga -0.74 1.40 0.89; O -2.04 1.42 -0.73; Zn 0.37 -0.05 -2.73; O 2.60 0.76 0.56; O -1.07 -2.56 0.22; O 0.09 2.89 0.14; O 0.65 -1.21 2.59; Ga 2.20 -0.38 2.03; Zn 1.82 2.47 -0.47; O 1.92 1.24 -2.11; O 1.21 -1.70 -2.35; Zn -0.15 -2.89 -1.51; O -2.46 1.41 1.70; O -0.03 1.83 2.77; Ga 3.21 0.25 -1.12", "trapped_electrons'_Kohn–Sham_level_eV": {"r²SCAN": -0.9, "HSE06": -1.57, "DD-PBE0": -2.71, "HISS": -2.12, "HSE06, relaxed": -1.6}, "formation_energy_eV": {"r²SCAN": 3.91, "HSE06": 3.78, "DD-PBE0": 3.92, "HISS": 4.22, "HSE06, relaxed": 3.76}}], "level_(+2/0)_from_the_conduction_edge_eV": {"r²SCAN": 0.08, "HSE06": -0.15, "DD-PBE0": -0.66, "HISS": -0.41, "HSE06, relaxed": -0.18}, "that_level_with_the_lower_forms_one_hop_away_eV": {"r²SCAN": 0.42, "HSE06": 0.19, "DD-PBE0": -0.33, "HISS": -0.07, "HSE06, relaxed": 0.16}, "stable_charge_at_the_conduction_edge,_before_any_hop": {"r²SCAN": "+2", "HSE06": "0", "DD-PBE0": "0", "HISS": "0", "HSE06, relaxed": "0"}, "those_methods_agree_on_it": false, "levels_with_every_charge_at_the_chosen_site_eV": {"(+2/+1)": {"r²SCAN": 0.81, "HSE06": 0.68, "DD-PBE0": 0.22, "HISS": 0.55, "HSE06, relaxed": 0.64}, "(+1/0)": {"r²SCAN": -0.66, "HSE06": -0.97, "DD-PBE0": -1.53, "HISS": -1.38, "HSE06, relaxed": -1.0}}, "correlation_energy_U_there,_the_second_electron's_level_less_the_first's_eV": {"r²SCAN": -1.47, "HSE06": -1.65, "DD-PBE0": -1.75, "HISS": -1.93, "HSE06, relaxed": -1.64}, "notes": ["At charge +1, the program warns of unconfirmed_state in r²SCAN, HSE06, DD-PBE0, HISS and relaxed HSE06.", "At charge 0, the film doesn't go back once the defect is undone, but in r²SCAN stays 0.11 eV over where it began.", "In HSE06 and relaxed HSE06, the other charge is the stable one after that hop."], "note_on_the_runs": "A run of rough relaxations has up to four, with the time of all and the steps of the longest.", "run_times": ["rough r²SCAN relaxations of a search, in our DFT code, 37 runs (167 to 168 atoms): 57 to 3,729 s each on 4 vCPUs (AMD EPYC, Intel Xeon).", "relaxations with a learned potential, and not DFT, 2 runs (167 atoms): 3 to 5 s each on one shared H100.", "r²SCAN relaxation and single point, in our DFT code, 5 runs (167 to 168 atoms): 152 to 922 s each on 8 vCPUs (AMD EPYC, Intel Xeon).", "single points in HSE06, DD-PBE0, HISS, with the search for lower states, in our DFT code, 3 runs (167 atoms): 39 to 176 s each on one H100.", "HSE06 relaxation and single point, in our DFT code, 3 runs (167 atoms): 25 to 73 s each on one H100.", "the molecule O₂ in each method, in our DFT code (2 atoms): 43 s on one H200.", "r²SCAN force constants by finite differences, in our DFT code (168 atoms): 217 s on 8 vCPUs (AMD EPYC).", "single points in HSE06, DD-PBE0, HISS, with the search for lower states, in our DFT code (168 atoms): 1,977 s on 16 vCPUs (Intel Xeon).", "HSE06 relaxation and single point, in our DFT code (168 atoms): 327 s on 16 vCPUs (AMD EPYC).", "single points in r²SCAN, HSE06, DD-PBE0, HISS, with the search for lower states, in our DFT code (168 atoms): 2,506 s on 32 vCPUs (AMD EPYC).", "single points in HSE06, with the search for lower states, in our DFT code (168 atoms): 42 s on one H100."]}